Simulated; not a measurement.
{"formula": "Hf3InB", "space_group": "Pm-3m", "property": "Bader charges", "method": {"name": "r²SCAN, with Bader's analysis of the density", "program": "our DFT code", "known_error": "In our tests on over 100 crystals, our DFT code's and VASP's mean charges of an element differed by 0.01 e in the median, and by about 0.3 e at most, in perchlorates, where our DFT code's match a calculation with all the electrons."}, "notes": ["A Bader charge is not an oxidation state: in a salt it's usually smaller, and in an alloy it also counts how the atoms share the space.", "Our own script averages the atoms' charges, and gives any maximum of the density on a bond between two like atoms of a non-metal or metalloid to those atoms.", "Electrons between the atoms, as in an electride, count as an atom's unless the density has a maximum there.", "The values leave out spin–orbit coupling."], "structure": {"cell": {"a": 4.585}, "sites": [["Hf", "3c", 0, 0.5, 0.5], ["In", "1a", 0, 0, 0], ["B", "1b", 0.5, 0.5, 0.5]], "relaxed_in": "r²SCAN", "starting_structure": "a calculated one from the Alexandria database"}, "values": {"mean_charges_e": {"Hf": 1.31, "In": -1.45, "B": -2.49}, "mean_basin_volumes_Å3": {"Hf": 16.4, "In": 30.5, "B": 16.5}}, "ground_state": {"method": "r²SCAN", "program": "our DFT code", "energy_above_hull_meV_per_atom": 18, "magnetic_order": "none"}, "run_times": {"this_property": ["Our DFT code, r²SCAN single point with Bader charges (5 atoms, 11×11×11 k-mesh): 14 s on 4 vCPUs (AMD EPYC)."]}}